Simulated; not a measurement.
{"formula": "Sc3In", "space_group": "Pmmn", "property": "Bader charges", "method": {"name": "r²SCAN, with Bader's analysis of the density", "program": "our DFT code", "known_error": "In our tests on over 100 crystals, our DFT code's and VASP's mean charges of an element differed by 0.01 e in the median, and by about 0.3 e at most, in perchlorates, where our DFT code's match a calculation with all the electrons."}, "notes": ["Sites are numbered by element in the order of the structure's list, and are given only where an element's atoms differ by 0.05 e or more.", "A Bader charge is not an oxidation state: in a salt it's usually smaller, and in an alloy it also counts how the atoms share the space.", "Our own script averages the atoms' charges, and gives any maximum of the density on a bond between two like atoms of a non-metal or metalloid to those atoms.", "Electrons between the atoms, as in an electride, count as an atom's unless the density has a maximum there.", "The remaining notes are on the crystal's structure and ground state.", "r²SCAN can give a metal moments that are too large, or that the real one lacks, and can choose the wrong order."], "values": {"mean_charges_e": {"Sc": 0.8, "In": -2.39}, "charges_of_unlike_sites_e": {"Sc1": 0.49, "Sc2": 0.95}, "mean_basin_volumes_Å3": {"Sc": 17.8, "In": 39.5}}, "structure": {"origin_choice": 2, "cell": {"a": 5.174, "b": 6.292, "c": 5.7}, "sites": [["Sc", "2a", 0.25, 0.25, 0.139], ["Sc", "4e", 0.25, 0.0029, 0.6586], ["In", "2b", 0.25, 0.75, 0.1676]], "relaxed_in": "r²SCAN", "starting_structure": "a calculated one from the Open Quantum Materials Database"}, "ground_state": {"method": "r²SCAN", "program": "our DFT code", "energy_above_hull_meV_per_atom": 36, "magnetic_order": "ferromagnetic"}, "notes_on_the_results": {"notes": ["The remaining notes are on the crystal's structure and ground state.", "The crystal lies 36 meV per atom above another structure of this formula, a measured one (COD 2310365) in space group P6_3/mmc."]}, "run_times": {"this_property": ["Our DFT code, r²SCAN single point with Bader charges (8 atoms, 504 k-points, spin-polarised): 27 s on 16 vCPUs (AMD EPYC)."]}}